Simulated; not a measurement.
{"what": "Modifying a surface, as before an etch: OH replaced by Cl, on a rearranged form of hydroxylated hexagonal La₂O₃(0001), with OH", "coverage": "12 exchanges in the cell, which is 10.0 per nm², or 4/3 for each (1×1) cell of the unreconstructed face", "series": "The coverage changes, through 1, 3, 6, 9 and 12 in the cell.", "method": "Plane-wave PAW DFT in our DFT code, with a smooth cutoff centred on 570 eV, a Γ-centred 2×2 mesh, a dipole correction, and Gaussian smearing of 0.02 eV, extrapolated to zero. Slabs and gases were relaxed in r²SCAN+rVV10. RPBE, rev-vdW-DF2 and HSE06 are single points on the r²SCAN+rVV10 structures and lattice, and of those only rev-vdW-DF2 has dispersion. The cell keeps the untreated lattice, so a modified layer can be strained. Energies have no zero-point, thermal or spin–orbit terms, and none is a barrier. Each slab's energy had a search for lower electronic states, spin-polarised ones included (a lighter one in HSE06). Each gas is the lowest of a few shapes, in each functional's own lowest spin, which needn't be the measured ground state.", "starting_surface": "La₃₆H₁₂O₆₀, over 120.3 Å². The slab was cut from the bulk crystal, with 2 layers of five planes, of which the lowest is held. Water was split on it, at places that were sought with the learned potential PET-MAD and ranked in r²SCAN+rVV10. Its top layer is an oxyhydroxide, with one OH in twelve buried. Its back is bare and relaxed. The ending has many forms. This is the lowest that a search found in this cell, and an adsorbate may bring about a lower one. All that, and any count in its name, describes the surface as it was first made. A further search with nothing added, on learned potentials and then in DFT, found a rearranged form, which is the start here. Its energy against the first, in eV a cell, is -0.18 in r²SCAN+rVV10, +0.01 in RPBE and -0.14 in rev-vdW-DF2. Back bonds broken: none. New ones: none. A real surface needn't have this form.", "search": "Basin hopping with short anneals, on the learned potentials PET-MAD-XS and PET-MAD-S (1.6), which have no spin, tried 16,311 structures, with the added atoms on the surface, in its bonds and beneath it. From the lowest, 200 more were tried on another learned potential. The lowest from a search that began on the surface as it was first made was a start and a candidate too. The lowest structures at a neighbouring coverage (after a further search) and with other added elements were also tried here, first on a learned potential. The surface's own atoms could move, but none was added or lost beyond the exchange, which fixes only the net composition. A structure didn't count if a molecule had come off (but for a hydride that hydrogen bonds hold), if two like added atoms had bonded, if one lay among the held atoms, or if it stood over 6 Å above the starting top. DFT calculated 23 of them and relaxed 21, with PET-MAD-S choosing the optimiser's steps. The lowest in this cell needn't be the real surface's form, nor one that it can reach.", "known_errors": "This surface's values haven't been checked against measurements. On elemental metals, r²SCAN+rVV10 overbound 14 measured adatoms by a mean 12% of their bonds (0.41 eV), and RPBE erred by 5%. Against nine measured enthalpies of reactions among main-group gases, the bare electronic energies were off by a mean 2% (0.16 eV) in r²SCAN+rVV10, 8% in RPBE, 5% in rev-vdW-DF2 and 2% in HSE06. Against four of tungsten's fluorides, which also lack spin–orbit coupling, r²SCAN+rVV10 overbound by a mean 7% (0.9 eV). Removal energies haven't been checked against measurements, and aren't etch rates. They can jump by several eV between coverages, with how well the hole heals. Of about 1,600 whose remaining atoms another calculation also reached, a fifth were over 10% lower with the rest in its lowest known form. RPBE's removal energies can be far below the others'. In one test each on Si, TiN and HfO₂, relaxing the slabs in RPBE at its own volume raised them by 1, 5 and 19% (up to 0.65 eV), which closed under a fifth of that difference. A second search, twice as hard and from another seed, ended over 0.05 eV a cell above or below the first in 3 of 78 plain overlayers, and in 33 of 76 rebuilt layers. Those 33 differed by a median 3% of the mean reaction energy (0.04 eV), and four by over 10%. On the same structures and one k-point, VASP differed from our DFT code by a mean 0.7% in both 173 reaction energies (0.01 eV) and 100 removal energies (0.03 eV). Lower structures can still have been missed. A rebuilt layer's shift of levels depends on the structure that its search ended in, which all the methods share. In 76 such layers a second search moved it by a mean 22% (0.24 eV) in r²SCAN+rVV10, and by up to 2 eV, with a change of sign. It moved 78 plain overlayers' shifts by a mean 4%, and seven of those by 0.05 to 0.5 eV.", "lowest_structure_in_r²SCAN+rVV10": "Back bonds broken in the cell, besides those of the atoms that were exchanged: 11 (1 of them to the starting surface's bridging OH, NHₓ or F). Added atoms that lie beneath a neighbour: 6. Atoms other than H, N, O, S and halogens that lie over 1.2 Å from the starting places that they best match: 9 La (up to 3.6 Å; 3 lifted by over 1.5 Å, and at most 3.1). With so many moved, another matching of the atoms could give far fewer broken and new bonds. New bonds among the surface's own atoms: 9 La–O. New bonds to the starting surface's terminal groups aren't counted, though those can take part.", "reaction_energies_eV (negative is downhill)": [{"reaction": "OH(surface) + HCl(g) → Cl(surface) + H₂O(g)", "mean_from_the_starting_surface": {"r²SCAN+rVV10": -0.71, "RPBE": -0.8, "rev-vdW-DF2": -0.67, "HSE06": -0.79}, "methods_on_its_sign": "they agree", "mean_from_9_to_12_in_the_cell": {"r²SCAN+rVV10": -0.55, "RPBE": -1.31, "rev-vdW-DF2": -0.57, "HSE06": -0.96}}, {"reaction": "OH(surface) + 1/2 Cl₂(g) → Cl(surface) + 1/2 O₂(g) + 1/2 H₂(g)", "mean_from_the_starting_surface": {"r²SCAN+rVV10": 0.82, "RPBE": 0.66, "rev-vdW-DF2": 0.9, "HSE06": 0.85}, "methods_on_its_sign": "they agree"}], "taking_off_an_atom": {"about": "The energy to take one atom of the surface into the gas, alone or with ligands from within 5 Å. PET-MAD-S ranked up to 12 unlike atoms that have enough within that reach, mostly with only their own and the nearest others, and DFT relaxed what the easiest of those left behind. That had no further search, so each value is an upper bound on its reaction's energy in this cell. A lone atom was taken from a modified site. Bonds and moves are net changes, since a like atom can drop into the hole. Only these products were tried.", "from_this_surface": [{"leaves_as": "LaCl₃(g)", "its_unpaired_electrons_in_r²SCAN+rVV10": 0, "energy_eV": {"r²SCAN+rVV10": 5.21, "RPBE": 2.7, "rev-vdW-DF2": 4.75, "HSE06": 4.04}, "methods_on_the_sign": "they agree", "bonds_cut": {"La–O": 2, "La–Cl": 6}, "its_ligands": "It had 3 of its 3 ligands already.", "atoms_tried": 9, "largest_move_of_the_rest_Å": 0.79}]}, "the_modified_layer": {"about": "All in r²SCAN+rVV10, as means over each group. For the surface's own atoms, two numbers are the values before and after the modification. Bonds are judged by distance. A back bond joins two of the starting surface's atoms, other than H and terminal groups, and counts as broken once it's 25% longer or another atom has gone into it. ICOHP (more negative for a stronger covalent bond, and not a bond energy) and the bond order ICOBI come from our DFT code's own, still provisional projection, and compare only between bonds of the same elements. Bader's charges are left out where their basins are in doubt. Löwdin's depend on the projection, and show only trends.", "added_atoms": [{"atoms": "4 Cl, bonded to 3 La, with at least one of those over 0.6 Å above it", "height_over_those_Å": 0.29, "Bader_charge_e": -0.79, "Löwdin_charge_e": -0.34, "Cl–La": {"length_Å": 3.072, "range_Å": [2.84, 3.43], "ICOHP_eV": -1.96, "ICOBI": 0.29}}, {"atoms": "3 Cl, bonded to 3 La", "height_over_those_Å": 1.47, "Bader_charge_e": -0.77, "Löwdin_charge_e": -0.35, "Cl–La": {"length_Å": 3.028, "range_Å": [2.89, 3.18], "ICOHP_eV": -2.09, "ICOBI": 0.32}}, {"atoms": "2 Cl, bonded to 5 La, with at least one of those over 0.6 Å above it", "height_over_those_Å": 0.29, "Bader_charge_e": -0.79, "Löwdin_charge_e": -0.28, "Cl–La": {"length_Å": 3.162, "range_Å": [2.95, 3.45], "ICOHP_eV": -1.5, "ICOBI": 0.22}}, {"atoms": "2 Cl, bonded to 2 La", "height_over_those_Å": 2.05, "Bader_charge_e": -0.75, "Löwdin_charge_e": -0.38, "Cl–La": {"length_Å": 2.88, "range_Å": [2.78, 2.97], "ICOHP_eV": -2.95, "ICOBI": 0.49}}, {"atoms": "1 Cl, bonded to 4 La", "height_over_those_Å": 1.17, "Bader_charge_e": -0.77, "Löwdin_charge_e": -0.32, "Cl–La": {"length_Å": 3.112, "range_Å": [2.94, 3.32], "ICOHP_eV": -1.71, "ICOBI": 0.26}}], "lowest_and_highest_added_atom_over_the_starting_top_Å": [-3.58, 2.45], "mean_distance_to_the_nearest_like_added_atom_Å": {"Cl": 3.61}, "the_surface's_atoms": [{"atoms": "4 La, bonded to 1 Cl of the added atoms", "rise_Å": 0.0, "Bader_charge_e": [2.08, 2.1], "change_of_Löwdin_charge_e": 0.01, "back_bonds_an_atom": {"before": 6.2, "kept": 5.8, "lost_in_the_exchange": 0.5, "new": {"O": 0.2}}, "kept_back_bonds": {"to": "O", "length_Å": [2.464, 2.468], "ICOHP_eV": [-3.45, -3.37], "ICOBI": [0.481, 0.475]}}, {"atoms": "2 La, bonded to 2 Cl of the added atoms", "rise_Å": -0.13, "Bader_charge_e": [2.11, 2.06], "change_of_Löwdin_charge_e": -0.11, "back_bonds_an_atom": {"before": 7.0, "kept": 5.0, "lost_in_the_exchange": 2.0}, "kept_back_bonds": {"to": "O", "length_Å": [2.422, 2.372], "ICOHP_eV": [-3.54, -3.91], "ICOBI": [0.486, 0.541]}}, {"atoms": "5 La, bonded to 3 Cl of the added atoms", "rise_Å": 0.45, "Bader_charge_e": [2.15, 2.09], "change_of_Löwdin_charge_e": -0.12, "back_bonds_an_atom": {"before": 7.0, "kept": 2.8, "broken": 1.0, "lost_in_the_exchange": 3.2, "new": {"O": 0.6}}, "kept_back_bonds": {"to": "O", "length_Å": [2.52, 2.317], "ICOHP_eV": [-3.06, -4.7], "ICOBI": [0.425, 0.696]}}, {"atoms": "1 La, bonded to 4 Cl of the added atoms", "rise_Å": 0.38, "Bader_charge_e": [2.17, 2.11], "change_of_Löwdin_charge_e": -0.15, "back_bonds_an_atom": {"before": 7.0, "kept": 2.0, "lost_in_the_exchange": 5.0, "new": {"O": 1.0}}, "kept_back_bonds": {"to": "O", "length_Å": [2.576, 2.306], "ICOHP_eV": [-2.67, -5.0], "ICOBI": [0.388, 0.769]}}, {"atoms": "3 lifted La, bonded to 4 Cl of the added atoms", "rise_Å": 2.38, "Bader_charge_e": [2.14, 2.11], "change_of_Löwdin_charge_e": -0.09, "back_bonds_an_atom": {"before": 6.7, "kept": 2.0, "broken": 2.0, "lost_in_the_exchange": 2.7, "new": {"O": 0.3}}, "kept_back_bonds": {"to": "O", "length_Å": [2.552, 2.281], "ICOHP_eV": [-3.0, -5.01], "ICOBI": [0.414, 0.752]}}], "broken_back_bonds_in_the_cell": 11}, "levels_eV": {"about": "The edges are the highest filled and lowest empty levels on the mesh, from the vacuum over the top face. The whole slab's are often states of its untreated back, so the upper half's take only levels with a third or more of their weight above about the starting slab's middle, and can jump by 1 eV or more as a level crosses that share. They are a thin slab's, which may be surface states, and aren't the bulk's ionisation energy or electron affinity.", "edges": {"r²SCAN+rVV10": {"before": {"whole_slab": [-4.64, -0.8], "upper_half": [-4.64, -0.8]}, "after": {"whole_slab": [-6.79, -2.59], "upper_half": [-7.12, -2.59]}}, "HSE06": {"before": {"whole_slab": [-5.26, -0.8], "upper_half": [-5.26, -0.8]}, "after": {"whole_slab": [-7.37, -2.24], "upper_half": [-7.73, -2.24]}}}, "rise_of_the_vacuum_level_over_the_held_atoms'_potential": {"r²SCAN+rVV10": 2.05, "RPBE": 2.05, "rev-vdW-DF2": 2.01, "HSE06": 2.02}}, "other_structures": {"others_that_r²SCAN+rVV10_relaxed_to_within_0.01_to_0.2_eV_a_cell": 6, "some_with_other_sites_or_bonds (which needn't be the next lowest)": [{"r²SCAN+rVV10_energy_above_this_one_eV_a_cell": 0.03, "added_atoms": "4 Cl bonded to 4 La, with at least one of those over 0.6 Å above it; 3 Cl bonded to 2 La; 2 Cl bonded to 3 La; 2 Cl bonded to 3 La, with at least one of those over 0.6 Å above it; 1 Cl bonded to 4 La. Broken bonds of the surface's own: 8. New ones: 9."}, {"r²SCAN+rVV10_energy_above_this_one_eV_a_cell": 0.09, "added_atoms": "5 Cl bonded to 4 La, with at least one of those over 0.6 Å above it; 3 Cl bonded to 2 La; 2 Cl bonded to 3 La; 1 Cl bonded to 2 La, with at least one of those over 0.6 Å above it; 1 Cl bonded to 3 La, with at least one of those over 0.6 Å above it. Broken bonds of the surface's own: 10. New ones: 13."}]}, "structure": {"about": "Relaxed in r²SCAN+rVV10, in Cartesian Å, and without its 45 deepest atoms.", "cell": [[11.786, 0.0, 0.0], [-5.893, 10.207, 0.0], [0.0, 0.0, 32.0]], "added": ["Cl 5.82 8.19 16.74", "Cl 4.75 3.82 16.30", "Cl 5.31 0.07 14.50", "Cl 7.45 4.97 14.38", "Cl 2.05 1.75 14.07", "Cl 1.88 7.39 14.01", "Cl -0.13 4.40 13.75", "Cl 10.20 0.71 13.58", "Cl -5.36 10.01 11.01", "Cl 6.50 4.02 10.90", "Cl 0.39 6.26 10.82", "Cl 3.99 6.74 10.70"], "others": ["La 4.45 6.28 14.93", "La -5.13 9.39 14.38", "La 5.54 2.86 13.63", "O 5.65 7.65 13.61", "O 4.20 4.79 13.34", "O -3.30 8.41 13.17", "La -1.12 7.18 13.10", "O 7.47 1.93 12.71", "La 1.70 9.94 12.30", "La 9.29 3.43 12.28", "La 2.43 4.01 12.10", "O -2.48 5.78 12.01", "La 7.18 6.75 11.98", "La 3.56 0.12 11.94", "O 4.06 2.35 11.88", "O -0.42 8.96 11.79", "O 9.80 3.26 10.13", "O 2.02 10.17 10.08", "O 1.98 3.47 9.96", "O 7.73 6.90 9.79", "O 3.81 0.01 9.73", "La -2.08 5.62 8.86", "La -0.03 9.17 8.85", "La 0.01 2.38 8.75", "La 3.82 2.22 8.75", "La 7.95 2.19 8.74", "La 3.82 9.09 8.68", "La -3.84 9.01 8.61", "La 1.99 5.57 8.58", "La 5.96 5.75 8.57", "O 5.91 1.19 8.11", "O -1.85 7.84 8.08", "O 1.96 7.90 8.07", "O 9.88 1.10 8.04", "O 3.99 4.54 8.03", "O -0.04 4.57 8.03", "O 7.85 4.49 8.02", "O 1.88 1.16 8.00", "O 5.79 8.00 8.00"]}, "run_times": ["r²SCAN+rVV10 relaxation of the starting surface in our DFT code, with other functionals' single points, 2 runs (108 atoms): 783 to 1,994 s each on 16 vCPUs (AMD EPYC, Intel Xeon).", "r²SCAN+rVV10 relaxations of a gas in our DFT code, with other functionals' single points, 6 runs (2 to 4 atoms): 29 to 800 s each on 8 vCPUs (AMD EPYC, Intel Xeon).", "r²SCAN+rVV10 relaxations with the treatment undone, in our DFT code (108 atoms): 368 s on 16 vCPUs (Intel Xeon 6975P-C).", "HSE06 single points in our DFT code, from r²SCAN+rVV10's states, 2 runs (96 to 108 atoms): 1,208 to 3,935 s each on 32 vCPUs (AMD EPYC 9755, Intel Xeon).", "basin hopping on the learned potentials PET-MAD-XS and PET-MAD-S (1.6), 4 runs (96 atoms): 1,863 to 4,195 s each on 16 vCPUs (AMD EPYC, Intel Xeon).", "random changes to structures, with no calculation: 8 s on 4 vCPUs (AMD EPYC).", "relaxations with a learned potential, and not DFT, 4 runs (96 atoms): 1 to 21 s each on one shared H100.", "r²SCAN+rVV10 relaxations of a coverage's candidates in our DFT code, with other functionals' single points, 2 runs (96 atoms): 1,295 to 7,684 s each on 16 vCPUs (AMD EPYC 9755, Intel Xeon).", "r²SCAN+rVV10 relaxations of the surfaces that products leave behind, in our DFT code, with other functionals' single points (92 atoms): 808 s on 16 vCPUs (AMD EPYC)."]}